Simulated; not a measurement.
{"formula": "CaV2O5", "space_group": "Pmmn", "property": "altermagnetism and spin splitting", "method": {"name": "r²SCAN+U (U = 1 eV on V)", "program": "dft", "known_error": "Its classing of a given order agreed with a second analysis for all 137 antiferromagnets in our tests, and r²SCAN overstated the largest splitting by 40% in the one metal that we set against photoemission (Yang et al., arXiv:2405.12575)."}, "notes": ["These values belong to the calculated collinear order, which may well not be the real one, and another order would have others.", "A mean splitting is over a k-mesh with points where symmetry allows no splitting, which in our tests made it typically 5% too low, and can hide most of a small one.", "The search can miss an order that alternates from cell to cell, which would be no altermagnet. In our tests on 166 altermagnets that such a search had put below all other sorts of order, a missed one cut that lead by over 25% in a quarter of them, and lay below the altermagnet in two.", "The remaining notes are on the crystal's structure and ground state.", "r²SCAN+U can choose the wrong magnetic order, or give one to a crystal that really has none.", "A U can give moments to a compound with one d electron that really has none, as it does the metal SrVO₃, and VO₂, whose ions really pair."], "values": {"is_altermagnet": true, "largest_spin_moment_within_a_sphere_μB": 0.71, "wave_type": "d", "mean_splitting_in_the_top_1_eV_of_filled_states_eV": 0.003, "mean_splitting_in_the_bottom_1_eV_of_empty_states_eV": 0.004, "largest_splitting_in_those_filled_states_eV": 0.023, "is_clearly_below_other_sorts_of_order": false, "best_other_order_less_best_altermagnet_meV_per_magnetic_atom": 0.1}, "structure": {"origin_choice": 2, "cell": {"a": 3.57, "b": 11.334, "c": 4.94}, "sites": [["Ca", "2a", 0.25, 0.25, 0.1527], ["V", "4e", 0.25, 0.5966, 0.3876], ["O", "2b", 0.25, 0.75, 0.546], ["O", "4e", 0.25, 0.0745, 0.4645], ["O", "4e", 0.25, 0.624, 0.0597]], "relaxed_in": "r²SCAN+U (U = 1 eV on V)", "starting_structure": "a calculated one from the Materials Project"}, "ground_state": {"method": "r²SCAN+U", "program": "dft", "energy_above_hull_meV_per_atom": 0, "magnetic_order": "antiferromagnetic"}, "notes_on_the_results": {"notes": ["In the calculated order, spins are parallel out to 3.04 Å, and opposed in all of the V–V pairs at 3.48 Å and in none at 3.57 Å. The real crystal's pattern can be another.", "It is an altermagnet, of d-wave type. No translation or inversion takes one spin's atoms to the other's, but a twofold rotation does. So the two spins' bands are split, with a sign that changes across two surfaces through Γ. Of the orders that were searched, the best that isn't an altermagnet lies within 0.5 meV per V of it, which is too close to rank. That compares the best order of each sort on the structure and k-points of the search's rougher runs, and so leaves out what each gains by relaxing.", "The splittings leave out spin–orbit coupling, and are between each band and the same band of the other spin at its k-point. The largest splitting found in the top 1 eV of the filled states is 0.023 eV, between −0.59 and −0.57 eV from the valence top, at a point near k = (0, 0.33, 0.29). Bands are paired in order of energy, which understates a splitting where they cross. Here k is in the reciprocal axes of the conventional cell."]}}